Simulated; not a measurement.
{"formula": "Ag14AuSn", "space_group": "Amm2", "property": "orbital make-up of the electronic states", "method": {"name": "r²SCAN, with Löwdin's projections of the states", "program": "our DFT code", "known_error": "In our tests on 61 crystals, our DFT code and VASP agreed within 0.05 eV on a centre and 1 point on a share nine times in ten, but another choice of orbitals often changes a share by 10 to 60% of itself, and typically moves a centre by 0.1 eV, or by 0.3 for an early metal's d and 0.7 for a metal's p."}, "notes": ["Our DFT code projects the states on free atoms' orbitals, made orthogonal by Löwdin's method, and our own script averages over energy, so counts and shares are approximate.", "A shell's centre is the mean energy of the middle 80% of its filled states, over all its element's atoms, and its marks are the means around their 10% and 90% points. Its count includes its share of the bonds, so a formally empty shell has one too.", "Energies are from the Fermi level, and states are counted down to −12 eV, or −17 for Sn 5s and Sn 5p. A shell may have gaps between its marks, so its centre is a mean and needn't be a level. Weight in a distant band can pull a mark far out, and the centre too.", "Densities of states are of both spins, and are converged to about 5%, except beside narrow peaks and in dips. Those at the Fermi level are averaged over about 0.1 eV, so beside a steep edge they take in its tail.", "These states are calculated without spin–orbit coupling, which would split Au 5d and Sn 5p."], "caution": "Some of these results are doubtful; see the notes after them.", "structure": {"cell": {"a": 9.588, "b": 5.84, "c": 10.095}, "sites": [["Ag", "2a", 0, 0, -0.0004], ["Ag", "2a", 0, 0, 0.5], ["Ag", "4c", 0.2452, 0, 0.1652], ["Ag", "4c", 0.248, 0, 0.6666], ["Ag", "4d", 0, 0.2502, 0.2495], ["Ag", "4e", 0.5, 0.2495, 0.0817], ["Ag", "8f", 0.2454, 0.2486, 0.9173], ["Au", "2b", 0.5, 0, 0.8323], ["Sn", "2b", 0.5, 0, 0.3308]], "relaxed_in": "r²SCAN", "starting_structure": "a calculated one from the Alexandria database"}, "values": {"filled_shells": {"Ag 4d": {"electrons_per_atom": 9.9, "centre_eV": -4.82, "lower_mark_eV": -6.2, "upper_mark_eV": -3.5}, "Au 5d": {"electrons_per_atom": 9.8, "centre_eV": -4.6, "lower_mark_eV": -6.2, "upper_mark_eV": -3.1}, "Sn 5s": {"electrons_per_atom": 1.6, "centre_eV": -7.66, "lower_mark_eV": -9.7, "upper_mark_eV": -1.8}, "Sn 5p": {"electrons_per_atom": 3.2, "centre_eV": -3.67, "lower_mark_eV": -6.7, "upper_mark_eV": -0.6}}, "states_at_the_fermi_level_per_eV_per_atom": 0.31, "mean_states_per_eV_per_atom_in_ranges_from_the_fermi_level": {"−1.5 to 0 eV": 0.25, "−0.3 to 0 eV": 0.27, "0 to 0.3 eV": 0.3, "0 to 1.5 eV": 0.26}, "shares_at_the_fermi_level_percent": {"Ag 4d": 13, "Sn 5p": 12, "Sn 5s": 2, "Au 5d": 2, "the rest": 71}, "states_at_the_fermi_level_per_eV_per_atom_of_its_element": {"Ag 4d": 0.045, "Au 5d": 0.085, "Sn 5s": 0.1, "Sn 5p": 0.61}}, "ground_state": {"method": "r²SCAN", "program": "our DFT code", "energy_above_hull_meV_per_atom": 13, "magnetic_order": "none"}, "notes_on_the_results": {"notes": ["Within 1.5 eV of the Fermi level the density of states, per eV and atom and averaged over about 0.1 eV, is highest (0.31) at +0.15 eV. Within 1.5 eV of the Fermi level it is lowest (0.21) at −0.75 eV.", "The rest of the states lies in shells that aren't named, such as most elements' outer s, or in no orbital, as between the atoms. At the Fermi level it is so large that the named shells are a poor description. Most metals' empty p shells aren't projected on, so their neighbours' counts and shares take in part of that weight."]}, "run_times": {"this_property": ["Our DFT code, r²SCAN single point with density of states (16 atoms, 196 k-points, 1,183-point k-mesh for the density of states): 80 s on 16 vCPUs (AMD EPYC)."]}}